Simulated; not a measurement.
{"material": "amorphous Ge₃₅Sb₅Te₆₀", "family": "selector and phase-change alloys", "design": {"base": "Te", "second": "Sb", "second_percent": 5, "third": "Ge", "third_percent": 35, "fourth": null, "fourth_percent": 0}, "nominal_atomic_percent": {"Ge": 35.0, "Sb": 5.0, "Te": 60.0}, "method": "One cell of this glass, which learned potentials quenched from the melt and DFT then relaxed. One cell's values scatter about the glass's. The melts were cooled under a load, which was chosen to bring six trial glasses near their measured densities. So fast a quench leaves more disorder than a real glass has, and the composition may really crystallise or unmix. VASP then calculated the cells in r²SCAN+rVV10 at one k-point, without spin. A cell counts as relaxed if no force is over 0.15 eV/Å. A learned potential proposes how the ions follow a strain or a field, and directions in which it slides are pinned. That can leave one cell's modulus a fifth too high. The moduli are Voigt's averages, an upper bound. Neighbours are counted within 0.4 Å of the sum of their covalent radii but not across four-membered rings, and their means are over the atoms. The mean bond length averages each kind of bond's median. The formation energy is from the elements' crystals and molecules, whose runs had their own cutoff and k-meshes, with no correction. The electrons' responses are plain r²SCAN's. The spectrum is of independent electrons on a finer mesh, with the empty bands raised by HSE06's shift. Tauc's line is fitted where α is 100,000 to 400,000 per cm. The index is at 1550 nm, from that spectrum alone. The index leaves out the defects' absorption, below the Tauc gap or under 0.25 eV in r²SCAN. A nearly gapless cell's index can be a fifth from the others'.", "check_against_measurements": {"summary": "Against measurements on chalcogenide films and glasses, this method's mean error, and its root-mean-square error in a change, were: density 3% low and 4% (32 cases, and 1 with no value); Young's modulus 14% low and 20% (32 cases); index 7% high and 11% (18 cases); dielectric constant κ 4% high and 24% (8 cases, and 2 with no value); Tauc gap 22% low and 29% (27 cases). Over amorphous materials of all sorts, they were 1% high and 2% for 50 bond lengths, and 1% high and 13% for 53 coordination numbers. Between like materials the Tauc gap did no better than predicting no change. There were too few cases to judge dielectric constant κ. No formation energy or thermal conductivity was compared.", "properties": {"density": {"bar": "met", "least_change_taken_as_resolved": "10%"}, "Young's modulus": {"bar": "missed, with an error in a change of 20%, against a bar of 13% and 44% for predicting no change", "least_change_taken_as_resolved": "22%"}, "refractive index": {"bar": "missed, with an error in a change of 11%, against a bar of 3.5% and 22% for predicting no change", "least_change_taken_as_resolved": "13%"}, "mean bond length": {"bar": "missed, with an error in a change of 2.7% among films, against a bar of 2% and 22% for predicting no change", "least_change_taken_as_resolved": "4%"}, "mean coordination number": {"bar": "missed, with an error in a change of 13% (15% among films), against a bar of 10% and 69% for predicting no change", "least_change_taken_as_resolved": "17%"}}, "failed": {"Tauc gap, between like materials": "an error in a change of 29%, against a bar of 9% and 24% for predicting no change"}}, "atoms_in_the_cell": {"Ge": 35, "Sb": 4, "Te": 60}, "density_g_per_cm3": 5.468, "youngs_modulus_gpa": 17.73, "mean_coordination": 2.848, "mean_bond_length_angstrom": 2.707, "formation_energy_ev_per_atom": 0.05, "bulk_modulus_gpa": 17.541, "shear_modulus_gpa": 6.658, "failures": [], "structure_from_the_learned_potential": {"cubic_cell_side_angstrom": 14.693, "positions_angstrom": {"Ge": [[4.761, 8.071, 3.811], [14.205, 11.536, 11.312], [3.522, 1.991, 3.807], [7.743, 0.286, 5.883], [8.065, 2.398, 10.044], [12.217, 3.103, 1.559], [12.457, 6.291, 6.665], [9.284, 5.064, 13.381], [5.851, 7.843, 12.076], [9.839, 3.351, 0.645], [9.727, 11.621, 5.008], [3.011, 4.652, 5.853], [0.238, 4.01, 7.624], [12.781, 10.055, 14.024], [1.636, 12.959, 7.698], [13.556, 12.73, 5.184], [5.349, 4.159, 11.416], [11.285, 12.785, 1.222], [6.761, 0.872, 11.563], [11.053, 11.186, 11.562], [12.305, 6.554, 1.133], [13.48, 3.403, 14.119], [3.072, 13.602, 0.906], [12.198, 2.75, 9.221], [2.688, 9.228, 7.015], [7.986, 11.902, 12.315], [2.773, 9.741, 10.862], [10.908, 0.601, 3.95], [2.362, 1.327, 7.727], [4.752, 6.261, 0.733], [9.616, 7.598, 3.986], [3.789, 9.937, 0.479], [2.644, 11.422, 3.98], [10.534, 9.412, 7.632], [9.054, 5.979, 9.329]], "Sb": [[0.668, 2.527, 11.064], [3.214, 2.694, 14.547], [9.031, 12.975, 8.973], [7.107, 1.003, 14.285]], "Te": [[2.845, 3.983, 2.313], [13.103, 1.482, 12.403], [1.354, 0.576, 14.644], [10.054, 3.684, 11.141], [8.647, 5.968, 5.81], [1.017, 9.548, 4.981], [7.492, 12.352, 6.5], [9.068, 10.184, 9.939], [13.892, 4.779, 10.108], [7.89, 2.91, 2.394], [0.37, 6.401, 6.373], [1.429, 8.289, 9.109], [13.839, 8.631, 1.246], [5.373, 0.902, 7.032], [1.974, 12.255, 10.737], [4.703, 14.514, 2.758], [4.311, 1.749, 11.265], [13.43, 4.979, 2.859], [9.306, 1.254, 8.074], [8.358, 9.844, 3.417], [9.729, 6.619, 1.553], [14.503, 1.006, 8.785], [1.367, 13.623, 4.846], [13.651, 12.523, 13.682], [8.409, 7.288, 11.65], [11.985, 8.177, 4.903], [6.731, 4.042, 13.686], [2.89, 3.977, 8.492], [12.686, 11.286, 3.197], [12.421, 5.705, 13.309], [1.181, 4.508, 13.691], [1.544, 11.587, 1.559], [2.779, 7.78, 2.142], [4.445, 7.416, 6.348], [6.262, 8.478, 14.545], [3.865, 11.501, 7.325], [10.236, 10.448, 14.481], [5.404, 3.113, 5.337], [3.787, 6.182, 11.882], [13.392, 9.021, 11.671], [6.94, 12.736, 0.121], [11.79, 7.369, 8.963], [8.12, 8.133, 7.469], [6.317, 6.18, 2.976], [9.911, 0.853, 14.435], [2.14, 8.842, 13.227], [1.339, 2.313, 5.389], [12.081, 3.689, 6.615], [9.189, 13.483, 3.025], [9.802, 2.975, 4.429], [6.615, 4.377, 9.098], [5.356, 10.614, 3.7], [13.017, 0.769, 2.394], [14.1, 11.085, 7.265], [9.943, 13.713, 11.75], [5.321, 9.694, 10.312], [11.847, 14.447, 6.243], [12.603, 12.495, 9.46], [6.43, 13.28, 10.304], [4.457, 12.659, 13.534]]}}, "structure_relaxed_by_dft": {"cubic_cell_side_angstrom": 14.804, "positions_angstrom": {"Ge": [[4.822, 8.302, 3.831], [14.342, 11.715, 11.455], [3.743, 1.926, 3.94], [7.778, 0.368, 5.907], [8.101, 2.487, 10.107], [12.349, 3.068, 1.529], [12.509, 6.299, 6.801], [9.319, 5.154, 13.397], [5.851, 7.838, 12.197], [9.915, 3.372, 0.614], [9.836, 11.627, 5.181], [3.161, 4.7, 5.872], [0.253, 4.061, 7.615], [12.741, 10.116, 14.112], [1.623, 13.138, 7.761], [13.674, 12.903, 5.225], [5.307, 4.154, 11.527], [11.42, 12.664, 1.347], [6.885, 0.902, 11.668], [11.15, 11.432, 11.537], [12.392, 6.565, 1.112], [13.641, 3.368, 14.218], [3.073, 13.526, 0.758], [12.333, 2.749, 9.35], [2.733, 9.36, 7.111], [7.969, 11.966, 12.225], [2.794, 9.798, 10.986], [11.052, 0.553, 3.902], [2.461, 1.472, 7.882], [4.771, 6.305, 0.809], [9.739, 7.624, 4.021], [3.771, 9.959, 0.541], [2.631, 11.624, 3.959], [10.63, 9.42, 7.623], [9.084, 6.035, 9.366]], "Sb": [[0.661, 2.431, 11.204], [3.258, 2.551, 14.782], [9.111, 13.224, 8.951], [7.124, 0.91, 14.444]], "Te": [[2.886, 3.924, 2.375], [13.13, 1.465, 12.469], [1.361, 0.468, 14.682], [10.144, 3.711, 11.195], [8.748, 5.996, 5.875], [1.0, 9.713, 5.107], [7.544, 12.513, 6.475], [9.212, 10.384, 9.841], [14.066, 4.729, 10.228], [7.914, 3.072, 2.424], [0.292, 6.569, 6.544], [1.429, 8.386, 9.195], [13.853, 8.727, 1.252], [5.383, 0.982, 6.989], [1.996, 12.356, 10.823], [4.67, 14.251, 2.631], [4.369, 1.706, 11.387], [13.559, 4.997, 2.819], [9.294, 1.431, 8.039], [8.401, 9.845, 3.668], [9.825, 6.698, 1.552], [14.623, 1.07, 8.787], [1.346, 13.871, 4.859], [13.601, 12.622, 13.811], [8.419, 7.41, 11.679], [12.115, 8.093, 4.947], [6.813, 4.092, 13.726], [2.894, 4.121, 8.555], [12.892, 11.251, 3.344], [12.622, 5.735, 13.396], [1.281, 4.372, 13.773], [1.459, 11.617, 1.526], [2.804, 7.836, 2.185], [4.457, 7.557, 6.352], [6.259, 8.517, 14.672], [3.885, 11.645, 7.437], [10.24, 10.509, 14.796], [5.559, 3.34, 5.449], [3.727, 6.171, 12.074], [13.531, 9.199, 11.733], [6.975, 12.78, 14.738], [11.78, 7.362, 9.087], [8.184, 8.174, 7.497], [6.358, 6.332, 3.068], [9.912, 0.77, 14.77], [2.148, 8.845, 13.326], [1.44, 2.362, 5.512], [12.147, 3.701, 6.704], [9.364, 13.423, 3.102], [9.891, 2.915, 4.367], [6.569, 4.456, 9.229], [5.326, 10.875, 3.527], [13.227, 0.755, 2.439], [14.304, 11.209, 7.265], [9.907, 13.856, 11.829], [5.349, 9.704, 10.432], [11.93, 14.587, 6.274], [12.777, 12.68, 9.584], [6.516, 13.473, 10.255], [4.491, 12.632, 13.481]]}}, "run_times": ["melt and quench on a learned NEP in LAMMPS, and an anneal on PET-MAD-S 1.6, 6 runs (99 to 101 atoms): 731 to 1,443 s each on 4 vCPUs (AMD EPYC, Intel Xeon).", "r²SCAN+rVV10 relaxation in VASP, 5 runs (99 to 101 atoms): 527 to 1,709 s each on 16 vCPUs (AMD EPYC, Intel Xeon).", "r²SCAN response to a field in VASP, with no result, 2 runs: 51 to 111 s each on 16 vCPUs (AMD EPYC, Intel Xeon).", "r²SCAN+rVV10 elastic constants in VASP, 4 runs (99 to 101 atoms): 771 to 1,765 s each on 16 vCPUs (AMD EPYC, Intel Xeon).", "HSE06 levels in VASP, 3 runs (99 to 101 atoms): 145 to 237 s each on 16 vCPUs (AMD EPYC, Intel Xeon).", "r²SCAN optical spectrum in VASP, 3 runs (99 to 101 atoms): 386 to 630 s each on 16 vCPUs (AMD EPYC, Intel Xeon).", "r²SCAN+rVV10 elastic constants in VASP, with no result: 345 s on 16 vCPUs (AMD EPYC).", "r²SCAN response to a field in VASP (101 atoms): 2,543 s on 16 vCPUs (Intel Xeon).", "r²SCAN+rVV10 force constants in VASP (101 atoms): 845 s on 16 vCPUs (AMD EPYC)."]}